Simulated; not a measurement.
{"formula": "Si", "space_group": "Fd-3m", "property": "the elastic constants, and the bulk, shear and Young's moduli", "method": {"name": "small strains, starting from the crystal as relaxed in LAK", "program": "VASP 6.6.1", "run_in": "LAK", "as_run": ["VASP strained the relaxed crystal, in LAK."], "in_general": "The cell is strained slightly along each independent direction, its atoms are relaxed, and the elastic constants are read from the stresses, in the ground state's own method and magnetic order. The moduli are Hill's means for a dense polycrystal at 0 K. They say how a perfect crystal gives at first, and nothing of when it yields or breaks. Our DFT code, VASP or ABINIT gives the forces and stresses, and our own scripts fit the constants to them. Outside our DFT code they also relax the atoms, and they correct VASP's stress for its cutoff."}, "notes": ["VASP strained the relaxed crystal, in LAK."], "structure": {"origin_choice": 2, "cell": {"a": 5.466}, "sites": [["Si", "8a", 0.125, 0.125, 0.125]], "relaxed_in": "LAK", "starting_structure": "a measured one from the Crystallography Open Database"}, "values": {"bulk_modulus_in_GPa": 97, "shear_modulus_in_GPa": 75, "Young's_modulus_in_GPa": 179}, "notes_on_the_results": {"notes": ["Elastic constants in GPa (atoms relaxed under strains of about 1%): C₁₁ = 175, C₁₂ = 58.0, C₄₄ = 88.6.", "A polycrystal, by Hill's mean: bulk modulus 97.1 GPa, shear modulus 75.1 GPa, Young's modulus 179 GPa, Poisson's ratio 0.19."]}, "run_times": {"this_calculation": ["The learned potential PET-OMat, finite-difference Hessian to precondition DFT's relaxation, 2 runs (2 atoms): 9 to 10 s each on 4 vCPUs (AMD EPYC).", "VASP, LAK relaxation in a fixed cell for the elastic constants, 2 runs (2 atoms, 432 k-points, 3 steps): 32 to 33 s each on 4 vCPUs (AMD EPYC).", "Together these used 5.6 vCPU-minutes."]}}